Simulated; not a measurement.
{"formula": "Bi3AsTe3", "space_group": "P2_1/m", "property": "Seebeck coefficient against doping and temperature", "of": {"carriers": "electrons"}, "method": {"name": "Boltzmann equation at a constant relaxation time, on r²SCAN's bands with spin–orbit coupling and without rVV10", "program": "The DFT code and BoltzTraP2 26.3.1", "known_error": "In our tests on six undoped semimetals at 300 K, it had the wrong sign in four, and missed the measured coefficients by 9 to 177 μV/K. In later tests with the DFT code on ScAs and WSi₂, whose bands overlap by over 1 eV, it had the right signs, and missed their small coefficients by up to 7 μV/K. Our only test on a doped crystal whose bands overlap by over 0.1 eV in r²SCAN was Cu₃SbSe₄, which is really a semiconductor, and there it missed measured coefficients by up to 340 μV/K."}, "notes": ["BoltzTraP2 interpolated the bands from 704 k-points that symmetry leaves distinct, and misses further points near the edges by about 8 meV.", "Each mass is that of one parabolic band with as many electrons and the same conductivity or Seebeck coefficient. Those are of the electrons alone, and count the undoped crystal's own among them.", "The values without an axis are for grains of all orientations side by side. In so low a symmetry the axes are the conductivity's principal ones, which are found anew at each doping and temperature.", "While one sign of carrier conducts, the coefficient depends on how the relaxation time changes with energy, and not on its length. The second set of values has scattering in proportion to the density of states, which in doped crystals missed measurements by more, nearly always falling short, and sometimes had the wrong sign. Among undoped semimetals it had the measured sign in CoSi, NbP, NbAs, TaAs and ScAs, but on r²SCAN's bands not in Fe₂VAl.", "Doping only moves the Fermi level in the static crystal's bands, which is crude at 10²¹ per cm³. Phonon drag and polarons are left out, and whether the crystal can be so doped or so heated isn't calculated.", "The remaining notes are on the crystal's structure and ground state.", "Without spin–orbit coupling, the gap in r²SCAN+rVV10 of a compound of Pb, Bi or Po can be far wider than the real one, as it is in PbTe and Bi₂Te₃.", "With spin–orbit coupling a gap in r²SCAN+rVV10 is usually too narrow, so it needn't be nearer the real one than the gap without."], "caution": "Some of these results are doubtful; see the notes after them.", "structure": {"cell": {"a": 8.811, "b": 4.335, "c": 12.25, "beta": 90.6}, "sites": [["Bi", "2e", 0.0887, 0.25, 0.372], ["Bi", "2e", 0.1245, 0.25, 0.8703], ["Bi", "2e", 0.6139, 0.25, 0.3596], ["As", "2e", 0.1251, 0.25, 0.6265], ["Te", "2e", 0.1377, 0.25, 0.1291], ["Te", "2e", 0.6235, 0.25, 0.1186], ["Te", "2e", 0.6249, 0.25, 0.6332]], "relaxed_in": "r²SCAN+rVV10", "starting_structure": "a calculated one from the Alexandria database"}, "values": {"net_doping_per_cm3": [1e+18, 1e+19, 1e+20, 1e+21], "seebeck_coefficient_microvolt_per_K": {"300 K": [-66, -69, -86, -45], "600 K": [-96, -99, -114, -77], "900 K": [-106, -107, -116, -97]}, "seebeck_coefficient_with_scattering_by_density_of_states_microvolt_per_K": {"300 K": [-60, -61, -65, -20], "600 K": [-93, -93, -91, -40], "900 K": [-102, -102, -100, -60]}, "seebeck_coefficient_by_axis_microvolt_per_K": {"best conducting": {"300 K": [-51, -54, -73, -55], "600 K": [-79, -81, -96, -91], "900 K": [-90, -90, -98, -112]}, "second": {"300 K": [-57, -62, -97, -38], "600 K": [-112, -115, -131, -66], "900 K": [-129, -130, -138, -84]}, "third": {"300 K": [-106, -107, -94, -39], "600 K": [-104, -106, -119, -71], "900 K": [-101, -102, -111, -93]}}, "conductivity_over_relaxation_time_1e18_per_ohm_m_s": {"300 K": [9.5, 9.8, 13, 82], "600 K": [17, 17, 20, 78], "900 K": [28, 28, 31, 76]}, "conductivity_over_relaxation_time_by_axis_1e18_per_ohm_m_s": {"best conducting": {"300 K": [13, 13, 17, 97], "600 K": [22, 22, 25, 94], "900 K": [32, 32, 35, 93]}, "second": {"300 K": [9.1, 9.3, 13, 87], "600 K": [17, 17, 21, 82], "900 K": [29, 30, 33, 77]}, "third": {"300 K": [6.4, 6.7, 9.9, 61], "600 K": [13, 13, 16, 58], "900 K": [22, 22, 24, 57]}}, "undoped_seebeck_coefficient_microvolt_per_K": {"300 K": -65, "600 K": -96, "900 K": -106}, "undoped_seebeck_coefficient_with_scattering_by_density_of_states_microvolt_per_K": {"300 K": -60, "600 K": -93, "900 K": -102}, "undoped_seebeck_coefficient_by_axis_microvolt_per_K": {"best conducting": {"300 K": -51, "600 K": -79, "900 K": -89}, "second": {"300 K": -57, "600 K": -112, "900 K": -129}, "third": {"300 K": -106, "600 K": -104, "900 K": -101}}, "undoped_conductivity_over_relaxation_time_1e18_per_ohm_m_s": {"300 K": 9.5, "600 K": 17, "900 K": 28}, "undoped_conductivity_over_relaxation_time_by_axis_1e18_per_ohm_m_s": {"best conducting": {"300 K": 13, "600 K": 22, "900 K": 32}, "second": {"300 K": 9.1, "600 K": 17, "900 K": 29}, "third": {"300 K": 6.4, "600 K": 13, "900 K": 22}}, "undoped_carriers_of_each_sign_per_cm3": {"300 K": 7e+19, "600 K": 1.5e+20, "900 K": 2.8e+20}, "fermi_level_above_the_conduction_band_bottom_eV": {"300 K": [0.08, 0.08, 0.11, 0.3], "600 K": [0.09, 0.09, 0.11, 0.29], "900 K": [0.1, 0.1, 0.12, 0.28]}, "conductivity_mass_in_electron_masses": {"300 K": [0.28, 0.29, 0.31, 0.34], "600 K": [0.32, 0.32, 0.33, 0.36], "900 K": [0.35, 0.35, 0.35, 0.39]}, "seebeck_mass_in_electron_masses": {"300 K": [1.0, 1.0, 1.1, 1.5], "600 K": [1.2, 1.2, 1.3, 1.4], "900 K": [1.3, 1.3, 1.3, 1.3]}, "highest_power_factor_over_relaxation_time_1e10_W_per_m_K2_s": {"300 K": 18, "600 K": 52, "900 K": 74}, "doping_at_that_power_factor_per_cm3": {"300 K": 7e+20, "600 K": 6e+20, "900 K": 8e+20}, "seebeck_coefficient_at_that_power_factor_microvolt_per_K": {"300 K": -54, "600 K": -99, "900 K": -109}, "with_a_coefficient_of_at_least_100_microvolt_per_K": {"highest_power_factor_over_relaxation_time_1e10_W_per_m_K2_s": {"600 K": 52}, "doping_at_that_power_factor_per_cm3": {"600 K": 6e+20}, "seebeck_coefficient_at_that_power_factor_microvolt_per_K": {"600 K": -101}}, "overlap_of_these_bands_eV": 0.12}, "ground_state": {"method": "r²SCAN+rVV10", "program": "dft", "energy_above_hull_meV_per_atom": 73, "magnetic_order": "none"}, "notes_on_the_results": {"notes": ["The undoped crystal's own electrons and holes change the coefficient by 10 μV/K or more up to 10²⁰ per cm³ at 300 K, up to 10²⁰ at 600 K and up to 10²⁰ at 900 K, and the second set's often at heavier doping and lower temperature too. Those values hang on the overlap, and on giving electrons and holes the same relaxation time. r²SCAN can close a real gap. HSE06 gives these bands no gap.", "The bands have an overlap of 0.12 eV, against a gap of 0.28 eV without spin–orbit coupling. A narrow gap or an overlap can change much with the method, and these results with it.", "Within 0.3 eV of their bottom, the conduction bands have minima at a point near k = (0.12, 0, 0.36) (2 valleys), at a point near k = (0.08, 0, −0.11) (2 valleys, 0.02 eV higher), at a point near k = (0, 0.46, 0) (2 valleys, 0.05 eV higher) and at a point near k = (0, 0.44, 0.44) (2 valleys, 0.13 eV higher). Here k is in the reciprocal axes of the conventional cell. Valleys with a barrier of under 15 meV between them count as one.", "The undoped values hang on the overlap, and the coefficient above all on the assumption that electrons and holes have the same relaxation time.", "The highest power factor is sought among the dopings of 10¹⁷ to 10²¹ per cm³ that give the coefficient the carriers' own sign, and leave the Fermi level within 0.5 eV of the overlap. At 300 and 600 K its coefficient is under 100 μV/K in size, so the carriers' own conduction of heat would leave a poor thermoelectric.", "The remaining notes are on the crystal's structure and ground state.", "The crystal's strongest bonds, judged by their lengths, formed layers before its relaxation, and now form a three-dimensional network.", "Spin–orbit coupling takes the ground state's density of states at the Fermi level from 0.00 to 0.10 per eV per atom."]}, "run_times": {"this_property": ["r²SCAN single point, 2 runs (14 atoms): 12 s (24 k-points) and 25 s (84 k-points) on 4 vCPUs.", "r²SCAN single point with band energies, 5 runs (14 atoms, 48 k-points): from 25 s (bands at 11 k-points) to 87 s (bands at 95 k-points) on 4 vCPUs (Intel Xeon), summing to 4.7 min.", "r²SCAN+SOC single point with band energies, 7 runs (14 atoms, 48 k-points): from 32 s (bands at 28 k-points) to 1.8 min (bands at 130 k-points) on 16 vCPUs (AMD EPYC), summing to 9.9 min.", "BoltzTraP2, band interpolation and Boltzmann transport (14 atoms, 15 bands, 704 irreducible k-points): 15 s on 4 vCPUs (AMD EPYC).", "BoltzTraP2, band interpolation and search for valleys (14 atoms, 15 bands, 704 irreducible k-points): 12 s on 4 vCPUs (AMD EPYC).", "Together these used 3.0 vCPU-hours."]}}